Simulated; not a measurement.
{"formula": "CoMoTeO6", "space_group": "P2_12_12", "property": "refractive index and optical absorption", "method": {"name": "r²SCAN+U+rVV10 by independent particles, moved to HSE06's gap, without excitons, local fields, phonons or spin–orbit coupling", "program": "dft", "known_error": "We have no test on magnets, and in our tests on 54 other crystals with direct gaps over 1.2 eV, it missed the refractive index measured below the gap by 3% on average."}, "notes": ["In a magnet one shift for all transitions is crude, and those within an ion's own shell, which colour many such crystals, are missing. Local fields would lower the index and the absorption most for light polarised perpendicular to its layers. In our tests on four layered semiconductors, that index less the one within the layers was 0.2 to 0.6 too high, so a large birefringence may be half the real one, and a small one many times too small or of the wrong sign. If p, d or f levels of Te form a band edge, spin–orbit coupling mixes them, which can brighten a weak or forbidden transition, though not one that parity forbids.", "The onsets share the error of HSE06's gap. In our tests on 44 magnetic insulators of 3d metals, HSE06 missed the measured gap, mostly an edge of absorption, by 0.7 eV on average, and was usually too wide.", "Coordinates of k are in the reciprocal axes of the conventional cell.", "The remaining notes are on the crystal's structure and ground state.", "In our tests on oxides, the gap in r²SCAN with a U missed measured ones by 0.5 eV on average, and was about as often too wide as too narrow.", "r²SCAN+U+rVV10 can choose the wrong magnetic order, or give one to a crystal that really has none."], "structure": {"cell": {"a": 5.057, "b": 5.219, "c": 8.758}, "sites": [["Co", "2a", 0, 0, 0.0234], ["Mo", "2b", 0, 0.5, 0.6912], ["Te", "2b", 0, 0.5, 0.25], ["O", "4c", 0.1572, 0.711, 0.5722], ["O", "4c", 0.2195, 0.3183, 0.1098], ["O", "4c", 0.2448, 0.8146, 0.2034]], "relaxed_in": "r²SCAN+U+rVV10 (U = 2.3 eV on Co and 2.7 eV on Mo)", "starting_structure": "a measured one from the Crystallography Open Database"}, "values": {"refractive_index_at_long_wavelengths": 2.22, "electronic_permittivity": 4.93, "refractive_index_at_589_nm": 2.31, "refractive_index_at_589_nm_by_polarisation": {"along a": 2.34, "along b": 2.41, "along c": 2.17}, "birefringence_at_long_wavelengths": 0.195, "birefringence_at_589_nm": 0.231, "abbe_number": 18, "onset_of_direct_absorption_at_1_per_μm_eV": 3.73, "onset_above_band_gap_eV": 0.25, "onset_of_direct_absorption_at_10_per_μm_eV": 4.0, "direct_absorption_at_589_nm_per_μm": 0, "efficiency_of_an_ideal_solar_cell_0.5_μm_thick_by_direct_absorption_percent": 0.4}, "ground_state": {"method": "r²SCAN+U+rVV10", "program": "dft", "energy_above_hull_meV_per_atom": 12, "magnetic_order": "antiferromagnetic"}, "notes_on_the_results": {"notes": ["Every transition is moved up by 0.70 eV, which makes the least direct gap 3.69 eV, as in HSE06. The band gap in HSE06 is 3.48 eV, and without phonons nothing is absorbed between the two.", "The transition across r²SCAN+U+rVV10's least direct gap, at the zone-boundary point k = (0.5, 0, 0), is weak: its Kane energy 2|p|²/m is 0.07 eV, as a mean over polarisations (0.15 along a, 0.07 along b and 0.00 along c). That is summed over the 2 transitions within about 0.03 eV of the lowest. The first transition at that point whose mean Kane energy is 1 eV or more lies 0.72 eV higher.", "The polarisations' onsets lie close together: their spread, from where one reaches 1 per μm to where all do, is 0.05 eV.", "Up to 11 eV, the mean ε₂, smoothed, has peaks of 4.5 at 4.4 eV and 6.2 at 8.4 eV."]}, "run_times": {"this_property": ["HSE06 single point with band energies (18 atoms, 32 k-points, bands at 1 k-point, spin-polarised): 2.5 min on 16 vCPUs (AMD EPYC).", "r²SCAN+U+rVV10 single point with independent-particle optics, 2 runs (18 atoms, 150 k-points, spin-polarised): 88 s (1 k-point for the optics, 48 empty bands) and 7.7 min (72 empty bands) on 16 vCPUs.", "Together these used 3.1 vCPU-hours."]}}